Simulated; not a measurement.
{"formula": "BaZn2As2", "space_group": "Pnma", "property": "relaxed structure and ground state", "method": {"name": "PBE0", "program": "dft", "in_general": "The crystal is relaxed with density functional theory in a plane-wave PAW code, using PBE0, a hybrid functional with a quarter of exact exchange, with spin. DFT starts from a learned potential's guess (PET-MAD or PET-OMat) where that lies near the starting structure, and from the starting structure too where the guess goes far. A few collinear magnetic orders are tried wherever a moment survives, and the relaxation keeps the starting symmetry unless such an order lowers it. All this is at 0 K, for perfectly ordered crystals, without zero-point energy, spin–orbit coupling, a Hubbard U or long-range dispersion forces. Here r²SCAN relaxes each crystal first and searches its magnetic orders. PBE0 then relaxes it again on a coarser k-mesh, and its energy is corrected to the usual mesh by the change that r²SCAN shows between the two. In HSE06, where we tested it, that leaves an error of about 2 meV per atom in an insulator, and up to 20 in a metal. Where both functionals give a crystal no moments and a gap of over 0.15 eV, and r²SCAN shows that the coarser mesh displaces its structure, that is corrected in the same way.", "caveats": ["PBE0 is meant for wide gaps. In our tests, those that it put under 5 eV were 0.5 eV too wide on average, though ZnO's and AgCl's were a little too narrow."]}, "values": {"volume_Å3_per_atom": 23.36, "density_g_per_cm3": 5.94, "formation_energy_eV_per_atom": -0.826, "band_gap_eV": 1.42, "least_direct_gap_eV": 1.42, "magnetic_order": "none"}, "structure": {"cell": {"a": 10.068, "b": 4.258, "c": 10.897}, "sites": [["Ba", "4c", 0.2478, 0.25, 0.3256], ["Zn", "4c", 0.0488, 0.25, 0.6158], ["Zn", "4c", 0.0978, 0.25, 0.0501], ["As", "4c", 0.3487, 0.25, 0.0388], ["As", "4c", 0.4788, 0.25, 0.6606]], "relaxed_in": "PBE0", "starting_structure": "a measured one from the Crystallography Open Database", "before_relaxation": {"space_group": "Pnma", "cell": {"a": 10.01, "b": 4.246, "c": 10.91}, "sites": [["Ba", "4c", 0.2465, 0.25, 0.3248], ["Zn", "4c", 0.0498, 0.25, 0.6154], ["Zn", "4c", 0.0964, 0.25, 0.05], ["As", "4c", 0.348, 0.25, 0.0386], ["As", "4c", 0.4792, 0.25, 0.6618]]}}, "measured": ["Measured at an unlisted temperature: a = 10.010 Å, b = 4.246 Å and c = 10.910 Å (Zeitschrift für Naturforschung B 33, 151, 1978; COD 7221354). The relaxed volume is 0.7% larger. In the measured cell, the relaxed fractional coordinates put every atom within 0.02 Å of its measured place."], "notes_on_the_results": {"notes": ["Relaxed BaZn₂As₂: space group Pnma, 20 atoms in the primitive cell, 23.36 Å³ per atom, 5.94 g/cm³", "Neighbours: Ba has 7 As at 3.29 to 3.60 Å and 3 Zn (1 at 3.36 and 2 at 3.60 Å) [2 more As at 4.28 to 4.33 Å]. Zn1 has 4 As (2 at 2.51, 1 at 2.54 and 1 at 2.63 Å) [ZnAs₄, with angles of 96, 114 and 116°]. Zn2 has 4 As (1 at 2.53, 2 at 2.56 and 1 at 2.59 Å) and 2 Zn at 3.10 Å [ZnAs₄ tetrahedron, angles 106 to 115°]. As1 has 4 Zn (2 at 2.51, 1 at 2.53 and 1 at 2.63 Å) and 3 Ba (1 at 3.29 and 2 at 3.30 Å). As2 has 4 Zn (1 at 2.54, 2 at 2.56 and 1 at 2.59 Å) and 4 Ba (2 at 3.48 and 2 at 3.60 Å).", "Formation energy: −0.826 eV per atom, from bcc Ba (space group Im-3m), hcp Zn (space group P6_3/mmc) and grey As (space group R-3m).", "Magnetism: no moments.", "r²SCAN had relaxed the crystal to 23.16 Å³ per atom.", "Band gap (PBE0): 1.42 eV, direct, at Γ. On this structure r²SCAN's gap is 0.57 eV, and direct. PBE0 is meant for wide gaps. In our tests, those that it put under 5 eV were 0.5 eV too wide on average, though ZnO's and AgCl's were a little too narrow."]}, "run_times": {"this_calculation": ["r²SCAN single point, 5 runs (20 atoms): from 19 s (20 k-points) to 45 s (96 k-points) on 4 vCPUs, summing to 2.7 min.", "r²SCAN relaxation (20 atoms, 40 k-points, 5 steps): 40 s on 16 vCPUs (Intel Xeon).", "PBE0 relaxation (20 atoms, 20 k-points, 5 steps): 1.7 min on 16 vCPUs (Intel Xeon).", "r²SCAN single point with band energies, 3 runs (20 atoms, 60 k-points): from 9 s (bands at 15 k-points) to 20 s (bands at 72 k-points) on 16 vCPUs (Intel Xeon), summing to 39 s.", "PBE0 single point (20 atoms, 32 k-points): 40 s on 32 vCPUs (AMD EPYC).", "Together these used 81 vCPU-minutes."]}}